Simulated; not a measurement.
{"material": "MgSe₀.₈₁₂₅Te₀.₁₈₇₅/GaSb on GaSb(110)", "family": "junctions between semiconductors of different families", "design": {"substrate": "GaSb", "face": "110", "first": "MgSe0.8125Te0.1875", "second": "GaSb"}, "junction": "MgSe₀.₈₁₂₅Te₀.₁₈₇₅/GaSb on GaSb(110)", "substrate": "GaSb", "face": "110", "method": "VASP. Each layer is strained to the substrate's lattice and relaxed in r²SCAN+rVV10. Its band edges are HSE06's, plus the shift that spin–orbit coupling gives the valence edge in r²SCAN. A superlattice of the two, relaxed in r²SCAN, lines them up. An alloy's conduction edge is the centre of its lowest unfolded valley. Its valence edge comes from the centre of its cell's three top levels, split again by the standard three-band formula, with its parents' calculated splitting under this strain and the cell's own strength of spin–orbit coupling.", "check_against_measurements": {"summary": "Against 14 measured junctions between families, the barrier for holes missed by 0.38 eV on average and by up to 0.75. Ten have germanium or its tin alloy as one side, six of them from one laboratory, and all ten steps came out too large in size. Only two join a III–V to a II–VI, and both came out about 0.2 eV too small. The other two, with silicon and copper chloride, came out 0.6 eV too small, and silicon-rich layers were left out of these rules after that was seen. Ten were measured on (001), where the offset depends on the interface's make-up, and all were calculated on (110). Barriers for electrons missed by 0.34 on average, their changes were no better than predicting none, and the gaps weren't scored.", "properties": {"barrier for holes": {"bar": "missed, with values 0.38 eV off on average against a bar of 0.34, though its error in a change is 0.17 where predicting no change has 0.49", "least_change_taken_as_resolved": "0.65 eV"}}, "failed": {"barrier for electrons": "an error in a change of 0.34 eV, against a bar of 0.17 and 0.33 for predicting no change"}}, "limits": "The atoms are at rest and the interfaces abrupt. Each layer is taken as coherent and uniform, whether or not it could be grown so. This method's gaps are mostly too small, by up to about 0.3 eV in cubic III–V compounds, 0.5 in cubic II–VI ones and 0.9 in ZnO, so it can close a narrow gap that is really open. Real interfaces between families mix and dope each other, which is left out. Against the centre of the top levels in cells of 256 atoms, in r²SCAN without spin–orbit coupling, an alloy's valence edge was mostly within 0.04 eV, but up to 0.12 too low in alloys of very unlike anions, whose highest, partly localised level lay up to 0.18 above it. The small cell also mixes the valleys, so the conduction edge can lie 0.3 eV above the cell's lowest level, and is then uncertain by about 0.1.", "definition": "A barrier is the step in energy that a carrier meets in passing from the first layer into the second, as the mean of the superlattice's two interfaces. For electrons it is the second layer's conduction edge less the first's, and for holes the first layer's valence edge less the second's.", "barriers_eV": {"HSE06": {"electrons": -0.231, "holes": -1.912}, "HSE06 with spin–orbit coupling": {"electrons": -0.231, "holes": -2.007}}, "alignment_as_calculated": "of type I, with both carriers in the second layer, though its smaller barrier is near enough to zero for the method's error to change the type", "first_layer": {"material": "MgSe0.8125Te0.1875", "cell": "one special quasirandom structure of 32 atoms", "unstrained_a_by_Vegards_law_A": 6.031, "mean_strain_in_plane_percent": 1.29, "strain_along_growth_axis_percent": -1.18, "mean_tensile_stress_in_plane_GPa": 1.1, "mean_bond_lengths_A": {"Mg–Se": 2.595, "Mg–Te": 2.761}, "band_gap_eV": {"HSE06": 2.959, "HSE06 with spin–orbit coupling": 2.832}, "HSE06_valleys_above_conduction_edge_eV": {"Γ": [0.0], "X": [0.75, 0.75, 0.75], "Δ": [0.92, 0.92, 0.92], "L": [1.46, 1.46, 1.58, 1.58]}, "splitting_of_top_two_valence_bands_from_its_parents_under_this_strain_eV": 0.096, "small_cells_own_highest_level_above_the_valence_edge_eV": 0.098, "structure_before_relaxing": {"cell_A": [[8.639, 0.0, 0.0], [0.0, 12.218, 0.0], [0.0, 0.0, 8.464]], "symbols": ["Mg", "Se", "Mg", "Se", "Mg", "Se", "Mg", "Se", "Mg", "Se", "Mg", "Se", "Mg", "Se", "Mg", "Te", "Mg", "Se", "Mg", "Se", "Mg", "Se", "Mg", "Te", "Mg", "Se", "Mg", "Se", "Mg", "Se", "Mg", "Te"], "positions_A": [[0.0, 0.0, 1.058], [0.0, 1.527, 3.174], [2.16, 3.054, 3.174], [2.16, 4.582, 1.058], [0.0, 0.0, 5.29], [0.0, 1.527, 7.406], [2.16, 3.054, 7.406], [2.16, 4.582, 5.29], [0.0, 6.109, 1.058], [0.0, 7.636, 3.174], [2.16, 9.164, 3.174], [2.16, 10.691, 1.058], [0.0, 6.109, 5.29], [0.0, 7.636, 7.406], [2.16, 9.164, 7.406], [2.16, 10.691, 5.29], [4.32, 0.0, 1.058], [4.32, 1.527, 3.174], [6.48, 3.054, 3.174], [6.48, 4.582, 1.058], [4.32, 0.0, 5.29], [4.32, 1.527, 7.406], [6.48, 3.054, 7.406], [6.48, 4.582, 5.29], [4.32, 6.109, 1.058], [4.32, 7.636, 3.174], [6.48, 9.164, 3.174], [6.48, 10.691, 1.058], [4.32, 6.109, 5.29], [4.32, 7.636, 7.406], [6.48, 9.164, 7.406], [6.48, 10.691, 5.29]]}, "structure_after_relaxing": {"cell_A": [[8.639, 0.0, 0.0], [0.0, 12.218, 0.0], [0.0, 0.0, 8.429]], "symbols": ["Mg", "Se", "Mg", "Se", "Mg", "Se", "Mg", "Se", "Mg", "Se", "Mg", "Se", "Mg", "Se", "Mg", "Te", "Mg", "Se", "Mg", "Se", "Mg", "Se", "Mg", "Te", "Mg", "Se", "Mg", "Se", "Mg", "Se", "Mg", "Te"], "positions_A": [[0.005, -0.035, 1.056], [0.023, 1.582, 3.094], [2.162, 3.08, 3.123], [2.164, 4.598, 1.041], [0.002, 0.195, 5.271], [0.019, 1.581, 7.444], [2.157, 3.08, 7.386], [2.163, 4.587, 5.257], [0.002, 6.029, 1.054], [0.006, 7.605, 3.103], [2.139, 9.076, 3.024], [2.161, 10.719, 1.051], [0.118, 6.188, 5.271], [0.035, 7.61, 7.435], [2.175, 9.086, 7.501], [2.161, 10.697, 5.26], [4.318, -0.041, 1.056], [4.295, 1.574, 3.094], [6.47, 2.977, 3.057], [6.479, 4.594, 1.06], [4.322, 0.189, 5.271], [4.291, 1.574, 7.444], [6.468, 2.977, 7.498], [6.481, 4.607, 5.276], [4.32, 6.035, 1.047], [4.287, 7.609, 3.1], [6.465, 9.04, 3.059], [6.483, 10.695, 1.061], [4.206, 6.189, 5.27], [4.314, 7.615, 7.43], [6.498, 9.045, 7.495], [6.484, 10.693, 5.274]]}}, "second_layer": {"material": "GaSb", "cell": "four atoms", "unstrained_a_by_Vegards_law_A": 6.109, "mean_strain_in_plane_percent": 0.0, "strain_along_growth_axis_percent": 0.0, "mean_tensile_stress_in_plane_GPa": -0.1, "mean_bond_lengths_A": {"Ga–Sb": 2.645}, "band_gap_eV": {"HSE06": 0.815, "HSE06 with spin–orbit coupling": 0.593}, "HSE06_valleys_above_conduction_edge_eV": {"Γ": [-0.0], "L": [0.19, 0.19, 0.19, 0.19], "Δ": [0.55, 0.55, 0.55], "X": [0.6, 0.6, 0.6]}, "r2SCAN_splitting_of_top_two_valence_bands_eV": 0.0, "structure_before_relaxing": {"cell_A": [[4.32, 0.0, 0.0], [0.0, 6.109, 0.0], [0.0, 0.0, 4.32]], "symbols": ["Ga", "Sb", "Ga", "Sb"], "positions_A": [[0.0, 0.0, 1.08], [0.0, 1.527, 3.24], [2.16, 3.054, 3.24], [2.16, 4.582, 1.08]]}, "structure_after_relaxing": {"cell_A": [[4.32, 0.0, 0.0], [0.0, 6.109, 0.0], [0.0, 0.0, 4.32]], "symbols": ["Ga", "Sb", "Ga", "Sb"], "positions_A": [[0.0, 0.0, 1.08], [0.0, 1.527, 3.24], [2.16, 3.054, 3.24], [2.16, 4.582, 1.08]]}}, "superlattice_before_relaxing": {"cell_A": [[8.639, 0.0, 0.0], [0.0, 12.218, 0.0], [0.0, 0.0, 34.137]], "symbols": ["Mg", "Se", "Mg", "Se", "Mg", "Se", "Mg", "Se", "Mg", "Se", "Mg", "Se", "Mg", "Se", "Mg", "Te", "Mg", "Se", "Mg", "Se", "Mg", "Se", "Mg", "Te", "Mg", "Se", "Mg", "Se", "Mg", "Se", "Mg", "Te", "Mg", "Se", "Mg", "Se", "Mg", "Se", "Mg", "Se", "Mg", "Se", "Mg", "Se", "Mg", "Se", "Mg", "Te", "Mg", "Se", "Mg", "Se", "Mg", "Se", "Mg", "Te", "Mg", "Se", "Mg", "Se", "Mg", "Se", "Mg", "Te", "Ga", "Sb", "Ga", "Sb", "Ga", "Sb", "Ga", "Sb", "Ga", "Sb", "Ga", "Sb", "Ga", "Sb", "Ga", "Sb", "Ga", "Sb", "Ga", "Sb", "Ga", "Sb", "Ga", "Sb", "Ga", "Sb", "Ga", "Sb", "Ga", "Sb", "Ga", "Sb", "Ga", "Sb", "Ga", "Sb", "Ga", "Sb", "Ga", "Sb", "Ga", "Sb", "Ga", "Sb", "Ga", "Sb", "Ga", "Sb", "Ga", "Sb", "Ga", "Sb", "Ga", "Sb", "Ga", "Sb", "Ga", "Sb", "Ga", "Sb", "Ga", "Sb", "Ga", "Sb"], "positions_A": [[0.005, 12.183, 1.056], [0.023, 1.582, 3.094], [2.162, 3.08, 3.123], [2.164, 4.598, 1.041], [0.002, 0.195, 5.271], [0.019, 1.581, 7.444], [2.157, 3.08, 7.386], [2.163, 4.587, 5.257], [0.002, 6.029, 1.054], [0.006, 7.605, 3.103], [2.139, 9.076, 3.024], [2.161, 10.719, 1.051], [0.118, 6.188, 5.271], [0.035, 7.61, 7.435], [2.175, 9.086, 7.501], [2.161, 10.697, 5.26], [4.318, 12.177, 1.056], [4.295, 1.574, 3.094], [6.47, 2.977, 3.057], [6.479, 4.594, 1.06], [4.322, 0.189, 5.271], [4.291, 1.574, 7.444], [6.468, 2.977, 7.498], [6.481, 4.607, 5.276], [4.32, 6.035, 1.047], [4.287, 7.609, 3.1], [6.465, 9.04, 3.059], [6.483, 10.695, 1.061], [4.206, 6.189, 5.27], [4.314, 7.615, 7.43], [6.498, 9.045, 7.495], [6.484, 10.693, 5.274], [0.005, 12.183, 9.485], [0.023, 1.582, 11.522], [2.162, 3.08, 11.552], [2.164, 4.598, 9.47], [0.002, 0.195, 13.7], [0.019, 1.581, 15.873], [2.157, 3.08, 15.815], [2.163, 4.587, 13.686], [0.002, 6.029, 9.483], [0.006, 7.605, 11.532], [2.139, 9.076, 11.453], [2.161, 10.719, 9.48], [0.118, 6.188, 13.699], [0.035, 7.61, 15.864], [2.175, 9.086, 15.93], [2.161, 10.697, 13.689], [4.318, 12.177, 9.485], [4.295, 1.574, 11.523], [6.47, 2.977, 11.486], [6.479, 4.594, 9.489], [4.322, 0.189, 13.7], [4.291, 1.574, 15.873], [6.468, 2.977, 15.927], [6.481, 4.607, 13.705], [4.32, 6.035, 9.476], [4.287, 7.609, 11.529], [6.465, 9.04, 11.488], [6.483, 10.695, 9.49], [4.206, 6.189, 13.699], [4.314, 7.615, 15.859], [6.498, 9.045, 15.924], [6.484, 10.693, 13.702], [0.0, -0.0, 17.938], [0.0, 1.527, 20.098], [2.16, 3.054, 20.098], [2.16, 4.582, 17.938], [0.0, -0.0, 22.257], [0.0, 1.527, 24.417], [2.16, 3.054, 24.417], [2.16, 4.582, 22.257], [0.0, -0.0, 26.577], [0.0, 1.527, 28.737], [2.16, 3.054, 28.737], [2.16, 4.582, 26.577], [0.0, -0.0, 30.897], [0.0, 1.527, 33.057], [2.16, 3.054, 33.057], [2.16, 4.582, 30.897], [0.0, 6.109, 17.938], [0.0, 7.636, 20.098], [2.16, 9.164, 20.098], [2.16, 10.691, 17.938], [0.0, 6.109, 22.257], [0.0, 7.636, 24.417], [2.16, 9.164, 24.417], [2.16, 10.691, 22.257], [0.0, 6.109, 26.577], [0.0, 7.636, 28.737], [2.16, 9.164, 28.737], [2.16, 10.691, 26.577], [0.0, 6.109, 30.897], [0.0, 7.636, 33.057], [2.16, 9.164, 33.057], [2.16, 10.691, 30.897], [4.32, -0.0, 17.938], [4.32, 1.527, 20.098], [6.48, 3.054, 20.098], [6.48, 4.582, 17.938], [4.32, -0.0, 22.257], [4.32, 1.527, 24.417], [6.48, 3.054, 24.417], [6.48, 4.582, 22.257], [4.32, -0.0, 26.577], [4.32, 1.527, 28.737], [6.48, 3.054, 28.737], [6.48, 4.582, 26.577], [4.32, -0.0, 30.897], [4.32, 1.527, 33.057], [6.48, 3.054, 33.057], [6.48, 4.582, 30.897], [4.32, 6.109, 17.938], [4.32, 7.636, 20.098], [6.48, 9.164, 20.098], [6.48, 10.691, 17.938], [4.32, 6.109, 22.257], [4.32, 7.636, 24.417], [6.48, 9.164, 24.417], [6.48, 10.691, 22.257], [4.32, 6.109, 26.577], [4.32, 7.636, 28.737], [6.48, 9.164, 28.737], [6.48, 10.691, 26.577], [4.32, 6.109, 30.897], [4.32, 7.636, 33.057], [6.48, 9.164, 33.057], [6.48, 10.691, 30.897]]}, "superlattice_after_relaxing": {"cell_A": [[8.639, 0.0, 0.0], [0.0, 12.218, 0.0], [0.0, 0.0, 34.137]], "symbols": ["Mg", "Se", "Mg", "Se", "Mg", "Se", "Mg", "Se", "Mg", "Se", "Mg", "Se", "Mg", "Se", "Mg", "Te", "Mg", "Se", "Mg", "Se", "Mg", "Se", "Mg", "Te", "Mg", "Se", "Mg", "Se", "Mg", "Se", "Mg", "Te", "Mg", "Se", "Mg", "Se", "Mg", "Se", "Mg", "Se", "Mg", "Se", "Mg", "Se", "Mg", "Se", "Mg", "Te", "Mg", "Se", "Mg", "Se", "Mg", "Se", "Mg", "Te", "Mg", "Se", "Mg", "Se", "Mg", "Se", "Mg", "Te", "Ga", "Sb", "Ga", "Sb", "Ga", "Sb", "Ga", "Sb", "Ga", "Sb", "Ga", "Sb", "Ga", "Sb", "Ga", "Sb", "Ga", "Sb", "Ga", "Sb", "Ga", "Sb", "Ga", "Sb", "Ga", "Sb", "Ga", "Sb", "Ga", "Sb", "Ga", "Sb", "Ga", "Sb", "Ga", "Sb", "Ga", "Sb", "Ga", "Sb", "Ga", "Sb", "Ga", "Sb", "Ga", "Sb", "Ga", "Sb", "Ga", "Sb", "Ga", "Sb", "Ga", "Sb", "Ga", "Sb", "Ga", "Sb", "Ga", "Sb", "Ga", "Sb", "Ga", "Sb"], "positions_A": [[0.005, 12.019, 1.142], [0.026, 1.423, 3.157], [2.16, 2.902, 3.14], [2.159, 4.448, 1.056], [0.0, 0.013, 5.3], [0.023, 1.406, 7.456], [2.159, 2.901, 7.377], [2.16, 4.417, 5.262], [0.003, 5.898, 1.103], [0.02, 7.439, 3.163], [2.159, 8.878, 2.979], [2.159, 10.559, 1.017], [0.11, 6.002, 5.301], [0.016, 7.45, 7.437], [2.16, 8.912, 7.457], [2.16, 10.523, 5.211], [4.314, 12.019, 1.141], [4.293, 1.423, 3.157], [6.479, 2.79, 2.986], [6.479, 4.452, 1.004], [4.319, 0.013, 5.3], [4.296, 1.407, 7.456], [6.479, 2.807, 7.458], [6.479, 4.421, 5.22], [4.316, 5.898, 1.104], [4.299, 7.439, 3.164], [6.479, 8.844, 3.011], [6.479, 10.551, 1.051], [4.209, 6.002, 5.302], [4.305, 7.45, 7.437], [6.48, 8.889, 7.445], [6.479, 10.524, 5.217], [0.011, 11.995, 9.479], [0.023, 1.398, 11.511], [2.16, 2.892, 11.509], [2.16, 4.43, 9.447], [0.001, 0.001, 13.681], [0.029, 1.442, 15.837], [2.16, 2.943, 15.731], [2.16, 4.422, 13.602], [0.003, 5.867, 9.476], [0.014, 7.44, 11.525], [2.159, 8.895, 11.412], [2.16, 10.535, 9.44], [0.109, 5.991, 13.675], [0.018, 7.469, 15.827], [2.161, 8.925, 15.879], [2.16, 10.523, 13.632], [4.309, 11.995, 9.479], [4.297, 1.398, 11.511], [6.48, 2.796, 11.42], [6.48, 4.429, 9.443], [4.318, 0.0, 13.681], [4.29, 1.443, 15.837], [6.479, 2.82, 15.881], [6.48, 4.422, 13.638], [4.317, 5.867, 9.477], [4.304, 7.439, 11.525], [6.478, 8.876, 11.424], [6.479, 10.529, 9.44], [4.21, 5.991, 13.676], [4.302, 7.469, 15.828], [6.48, 8.89, 15.85], [6.479, 10.527, 13.627], [0.005, 0.087, 17.992], [-0.002, 1.724, 20.081], [2.162, 3.253, 20.118], [2.161, 4.684, 17.911], [0.0, 0.191, 22.247], [0.001, 1.719, 24.414], [2.16, 3.247, 24.447], [2.16, 4.771, 22.281], [0.0, 0.19, 26.576], [0.001, 1.716, 28.738], [2.16, 3.245, 28.781], [2.16, 4.77, 26.611], [0.001, 0.21, 30.906], [-0.005, 1.615, 33.13], [2.159, 3.119, 33.024], [2.16, 4.776, 30.949], [0.005, 6.183, 18.014], [-0.002, 7.846, 20.082], [2.16, 9.379, 20.142], [2.16, 10.799, 17.932], [0.0, 6.303, 22.242], [0.002, 7.824, 24.414], [2.16, 9.353, 24.457], [2.16, 10.882, 22.304], [0.0, 6.297, 26.575], [0.001, 7.821, 28.738], [2.16, 9.349, 28.772], [2.16, 10.88, 26.612], [0.0, 6.317, 30.908], [-0.002, 7.74, 33.122], [2.159, 9.245, 32.992], [2.16, 10.891, 30.924], [4.315, 0.087, 17.992], [4.325, 1.724, 20.081], [6.481, 3.266, 20.145], [6.48, 4.689, 17.942], [4.32, 0.191, 22.247], [4.32, 1.718, 24.414], [6.48, 3.245, 24.457], [6.48, 4.774, 22.303], [4.319, 0.19, 26.576], [4.319, 1.716, 28.738], [6.479, 3.242, 28.772], [6.48, 4.771, 26.612], [4.318, 0.21, 30.906], [4.323, 1.615, 33.13], [6.479, 3.128, 32.99], [6.479, 4.78, 30.927], [4.316, 6.183, 18.015], [4.323, 7.846, 20.082], [6.48, 9.392, 20.123], [6.48, 10.799, 17.898], [4.32, 6.303, 22.242], [4.319, 7.825, 24.414], [6.48, 9.351, 24.452], [6.48, 10.882, 22.297], [4.319, 6.297, 26.575], [4.319, 7.821, 28.738], [6.479, 9.349, 28.776], [6.48, 10.879, 26.611], [4.319, 6.317, 30.908], [4.321, 7.74, 33.122], [6.479, 9.254, 33.008], [6.479, 10.892, 30.931]]}, "run_times": ["r²SCAN+rVV10 relaxation of a strained layer in VASP, 2 runs (4 to 32 atoms): 118 to 4,499 s each on 16 vCPUs (AMD EPYC).", "r²SCAN and HSE06 levels of a strained layer in VASP, 2 runs (4 to 32 atoms): 167 to 1,602 s each on 16 vCPUs (AMD EPYC, Intel Xeon).", "r²SCAN levels of a strained layer, without and with spin–orbit coupling, in VASP, 2 runs (4 to 32 atoms): 142 to 882 s each on 16 vCPUs (AMD EPYC).", "r²SCAN relaxation of the superlattice in VASP, 2 runs (128 atoms): 2,539 to 7,402 s each on 60 vCPUs (AMD EPYC)."]}